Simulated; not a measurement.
{"formula": "SbOF3", "space_group": "P-1", "property": "point defect", "of": {"defect": "F on O's site", "site": ["O", "2i", 0.0314, 0.7688, 0.6785]}, "method": {"name": "r²SCAN+rVV10 supercell at one k-point, searched from several starting structures in PBEsol, relaxed in VASP, given its energies by single points in our DFT code, corrected for its size, and set against HSE06's band edges", "program": "VASP 6.6.1 for the supercells' structures, with our DFT code for their energies, our DFT code for the band edges and the permittivity, and pydefect 0.10.1 for the correction", "known_error": "This sort of defect wasn't checked systematically, but donors' levels deeper than 0.1 eV were 0.4 eV from measured ones on average, and anion vacancies' 0.6 eV; formation energies were 0.5 eV off for Schottky and Frenkel pairs, nearly all in halides, and a like calculation of neutral oxygen vacancies was 0.8 eV off. All those tests but the oxygen vacancies' had VASP's energies for the supercells, and not our DFT code's. The cells weren't relaxed again in our DFT code, which would usually change the energies only slightly. A capture's relaxation and emission peak are more sensitive to that."}, "notes": ["Charges from +1 to −1 were calculated, in a supercell of 60 atoms whose images lie 9.6 Å apart. There, at one mean-value k-point, away from Γ, VASP relaxed 13 defect structures with PBEsol, and then, with r²SCAN+rVV10, the best at each charge that the defect held. A relaxation stops, often at its first step in the second functional, once it is predicted to gain under 4 meV more in the first or 8 meV in the second, and that gain is counted. One that runs out of steps may have up to 50 meV left. The size correction (after Kumagai and Oba) uses a static permittivity of 2.9 to 7.2 by axis. Of two sites it is on the one that is lowest at a charge of +1, by 0.12 eV in PBEsol. Its other charges were started only there, and on another site its levels may differ.", "The remaining notes are on the crystal's structure and ground state.", "The gap of a halide in r²SCAN+rVV10 is typically 25 to 35% too narrow, by our tests."], "caution": "Some of these results are doubtful; see the notes after them.", "values": {"host_band_gap_eV": 4.9, "stable_charges": [1, -1], "transition_levels": [{"charges": "+1/-1", "above_valence_band_eV": 3.52, "below_conduction_band_eV": 1.37}], "formation_energy_with_fermi_level_at_valence_band_top_eV": {"+1": -2.3, "0": 1.5, "-1": 4.75}, "formation_energy_with_fermi_level_in_mid_gap_eV": 0.15, "growth_for_these_energies": {"chemical_potentials_from_elements_at_0_K_eV": {"F": -2.1, "O": -0.47}, "in_equilibrium_with": ["the phases into which the crystal would decompose, in its place", "solid SbF₅ (structure by analogy)", "solid SbO₂F from our own calculations", "solid Sb₇F₂₉ from the Materials Project"]}}, "structure": {"cell": {"a": 5.428, "b": 7.787, "c": 8.277, "alpha": 95.44, "beta": 115.02, "gamma": 100.42}, "sites": [["Sb", "2i", 0.0284, 0.0281, 0.2103], ["Sb", "2i", 0.0877, 0.3159, 0.5736], ["O", "2i", 0.0314, 0.7688, 0.6785], ["O", "2i", 0.1288, 0.8903, 0.3969], ["F", "2i", 0.0641, 0.8587, 0.0159], ["F", "2i", 0.184, 0.4475, 0.8003], ["F", "2i", 0.2336, 0.559, 0.5192], ["F", "2i", 0.3437, 0.1038, 0.9061], ["F", "2i", 0.4011, 0.1293, 0.2699], ["F", "2i", 0.4458, 0.2766, 0.6463]], "relaxed_in": "r²SCAN+rVV10", "starting_structure": "a calculated one from the Alexandria database"}, "ground_state": {"method": "r²SCAN+rVV10", "program": "our DFT code", "energy_above_hull_meV_per_atom": 33, "magnetic_order": "none"}, "notes_on_the_results": {"notes": ["Aligned by the mean electrostatic potential, HSE06's valence-band top lies 0.96 eV below r²SCAN+rVV10's, and its conduction-band bottom 0.39 eV above r²SCAN+rVV10's, whose gap is 3.55 eV with the supercell's settings. These values leave out spin–orbit coupling, which hardly changes the ground state's gap. Unless it is said below, a deep level stays put while those edges move, so its depth changes by that edge's shift.", "The formation energies and levels are from single points in our DFT code with r²SCAN+rVV10, at the same k-point, on the structures that VASP relaxed: the perfect cell's and the defect's at charges of +1, 0 and −1. The elements' energies are our DFT code's too, as the chemical potentials are. The structures, the spins, the orbitals that decide which states count and the relaxation that follows a capture are VASP's. So are r²SCAN's own gap and band edges above, and the energy by which the perfect crystal traps a carrier, which therefore compares only roughly with the energies here.", "The level (+1/−1) takes more than one electron at once (negative U), and there the charge 0 lies 0.28 eV higher.", "At a charge of +1, it has 2 Sb at 2.02 to 2.08 Å, where O had 2 Sb at 1.91 Å. At a charge of −1, it has 1 Sb at 1.86 Å, where O had 2 Sb at 1.91 Å (of which 1 Sb is now 3.10 Å away), and one F atom has moved 1.3 Å away from the defect's site.", "By these energies the crystal can't form from F₂ and O₂ at 1000 K and 1 bar (−1.09 eV for F and −1.10 eV for O), so, of the growths that its competing phases allow, the one that needs the least of those gases is taken, whether or not it is the best. These energies put the crystal 33 meV per atom above its competing phases of other formulas, so it is taken as level with them, which narrows the chemical potentials' range or fixes them.", "With the Fermi level less than 2.30 eV above the valence-band top, or less than 0.15 eV below the conduction-band bottom, its energy is below zero, so it would form until it had pushed the Fermi level back.", "Only the nearest neighbours are listed, so longer bonds may be left out. HSE06 often makes so wide a gap too narrow, by a few tenths of an eV or, in the widest, by over 2 eV, so levels may lie further from one edge or both than is given, and one just inside the true gap may be missed. The edges' error also passes into the formation energies of charged states, and of those with a shallow or localised carrier.", "At one or more charges, the potentials at the distant atoms, on which the correction for the supercell's size is aligned, disagree among themselves. So that correction is unusually uncertain there, and the values that it's likeliest to spoil aren't given.", "The remaining notes are on the crystal's structure and ground state.", "The crystal's relaxation moved far from the starting structure.", "Another structure of this formula, one built by analogy with a form of IOF₃, in space group P2_12_12_1, whose strongest bonds, judged by their lengths, form a three-dimensional network, lies 27 meV per atom below the crystal."]}, "run_times": {"this_property": ["Our DFT code, r²SCAN single point (20 atoms, 40 k-points): 17 s on 4 vCPUs (AMD EPYC).", "Our DFT code, r²SCAN single point (20 atoms, 140 k-points): 16 s on 16 vCPUs (AMD EPYC).", "Our DFT code, r²SCAN single point with band energies, 2 runs (20 atoms, 40 k-points): 8 s (bands at 14 k-points) and 24 s (bands at 128 k-points) on 16 vCPUs (AMD EPYC).", "Our DFT code, HSE06 single point with band energies (20 atoms, 18 k-points, bands at 1 k-point): 51 s on 16 vCPUs (AMD EPYC).", "Our DFT code, r²SCAN single point with band energies (20 atoms, 72 k-points, bands at 4 k-points): 8 s on 16 vCPUs (AMD EPYC).", "Our DFT code, r²SCAN DFPT Γ-point phonons, permittivity and Born charges with their ground state (20 atoms, 40 k-points, further k-points of its own for the field's response): 82 s on 16 vCPUs (Intel Xeon).", "pydefect, finite-size charge corrections, 13 runs: 2 to 3 s each on 4 vCPUs (AMD EPYC), summing to 27 s.", "Our DFT code, r²SCAN+rVV10 single point, 4 runs (60 atoms, 1 k-point): from 30 s to 1.9 min (spin-polarised) on 4 vCPUs (Intel Xeon), summing to 3.8 min.", "Our DFT code, r²SCAN+rVV10 single point with band energies (20 atoms, 72 k-points, bands at 4 k-points): 49 s on 4 vCPUs (Intel Xeon).", "Its runs, timed or not, include those on the perfect crystal, and any on an element, but not those behind its hull of competing phases."]}}